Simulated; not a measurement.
{"formula": "FeSe2O5", "space_group": "C2/c", "property": "band gap", "method": {"name": "HSE06, without phonons or spin–orbit coupling", "program": "dft", "known_error": "In our tests on 44 magnetic insulators of 3d metals, HSE06 missed the measured gap, mostly an edge of absorption, by 0.7 eV on average, and was usually too wide."}, "notes": ["Whether the gap is direct is judged in the zone of the magnetic cell, which is twice as large as the crystal's primitive cell and folds its bands.", "Excitations within a partly filled d shell can absorb light far below this gap.", "The remaining notes are on the crystal's structure and ground state.", "r²SCAN+U can choose the wrong magnetic order, or give one to a crystal that really has none."], "values": {"band_gap_eV": 2.73, "gap_type": "indirect", "least_direct_gap_eV": 2.81, "sizes_of_the_largest_moments_within_atomic_spheres_μB": {"Fe": 3.51}}, "structure": {"cell": {"a": 7.942, "b": 10.76, "c": 5.896, "beta": 118.52}, "sites": [["Fe", "4e", 0, 0.0759, 0.25], ["Se", "8f", 0.1489, 0.3561, 0.1236], ["O", "4e", 0, 0.4234, 0.25], ["O", "8f", 0.1484, 0.0686, 0.6702], ["O", "8f", 0.188, 0.2113, 0.235]], "relaxed_in": "r²SCAN+U (U = 2.5 eV on Fe)", "starting_structure": "a guess, made by putting other elements into another crystal's structure, and relaxing or resizing it with learned potentials"}, "ground_state": {"method": "r²SCAN+U", "program": "dft", "energy_above_hull_meV_per_atom": 40, "band_gap_eV": 2.18, "magnetic_order": "antiferromagnetic"}, "run_times": {"this_property": ["HSE06 single point with band energies (32 atoms, 18 k-points, bands at 8 k-points, spin-polarised): 92 s on 16 vCPUs (Intel Xeon)."]}}